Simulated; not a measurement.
{"formula": "Sr3AtO6", "space_group": "R-3", "property": "electric field gradients and quadrupole couplings", "method": {"name": "r²SCAN", "program": "dft", "known_error": "In our tests on 74 crystals, none a known magnet or with a U, 83 quadrupole couplings lay typically 10% from the measured ones, but small ones can be far off, and in four salts with nearly degenerate d orbitals Fe's Mössbauer splittings were mostly 1.6 to 3 times too large."}, "notes": ["The gradients are for atoms at rest. Vzz is the tensor's principal value of largest size. A coupling is the size of eQVzz/h, for the isotope's tabulated quadrupole moment Q (Stone, IAEA, INDC(NDS)-0833, 2021). A site's number counts its element's sites in the structure's order.", "Spin–orbit coupling is left out, which can move the gradients at and beside At. In our tests it moved some heavy elements' by next to nothing, and Bi's in Bi₂Se₃ by over half.", "We haven't compared a gradient at At1 and At2 with measurement, so the known error doesn't cover it.", "The gradients are those of the magnetic state, whose order, uneven filling of the orbitals or slight distortion can give a site a gradient or an asymmetry that the structure's symmetry forbids. Where it makes a site's atoms differ, the largest is given. An NQR line leaves out the hyperfine field of that order, which would split it.", "The remaining notes are on the crystal's structure and ground state.", "Nearly all the compounds of At from which the hull is built are copies of like elements' compounds, so a missing competing phase is likelier than usual.", "Spin–orbit coupling, left out unless a result names it, is strong in At. In our r²SCAN tests it raised four astatides' formation energies by 0.2 eV per At atom, lowered KAtF₄'s by as much, and narrowed the astatides' gaps by up to 0.9 eV.", "Without a U, r²SCAN can turn an insulating oxide or halide with moments into a metal.", "r²SCAN can give a metal moments that are too large, or that the real one lacks, and can choose the wrong order."], "caution": "The crystal's structure or ground state is in some doubt; see the notes after the results.", "structure": {"cell": {"a": 10.112, "c": 11.844}, "sites": [["Sr", "18f", 0.0385, 0.2684, 0.2086], ["At", "3a", 0, 0, 0], ["At", "3b", 0, 0, 0.5], ["O", "18f", 0.0259, 0.1769, 0.8936], ["O", "18f", 0.0282, 0.1889, 0.4058]], "relaxed_in": "r²SCAN", "starting_structure": "a guess, made by putting other elements into another crystal's structure, with its cell estimated from like compounds, by learned potentials and a fit to DFT's volumes"}, "values": {"sites": {"Sr": {"Vzz_1e21_V_per_m2": -3.45, "asymmetry": 0.52, "isotope": "87Sr", "quadrupole_coupling_size_MHz": 25.5, "highest_NQR_line_MHz": 4.15}, "At1": {"Vzz_1e21_V_per_m2": 1.63, "asymmetry": 0.0}, "At2": {"Vzz_1e21_V_per_m2": -1.14, "asymmetry": 0.0}, "O1": {"Vzz_1e21_V_per_m2": 10.4, "asymmetry": 0.05, "Vzz_axis": "towards a neighbouring At", "isotope": "17O", "quadrupole_coupling_size_MHz": 6.42, "highest_NQR_line_MHz": 1.93}, "O2": {"Vzz_1e21_V_per_m2": 10.7, "asymmetry": 0.07, "Vzz_axis": "towards a neighbouring At", "isotope": "17O", "quadrupole_coupling_size_MHz": 6.63, "highest_NQR_line_MHz": 1.99}}}, "ground_state": {"method": "r²SCAN", "program": "dft", "energy_above_hull_meV_per_atom": 0, "magnetic_order": "ferromagnetic", "kind_of_order_is_decided_in_this_method": false}, "notes_on_the_results": {"notes": ["By Löwdin's projections, O1's p orbital along the axis of Vzz holds 1.47 electrons, and the two across it 1.77 each on average; O2's p orbital along the axis of Vzz holds 1.47 electrons, and the two across it 1.77 each on average. These counts move charge from anions to cations, so they compare only between sites with like neighbours, and to about 0.03 electron. In our tests such counts followed large changes of a gradient, but not always those of about 10%.", "At Sr, At1 and At2, a coarser mesh of k-points may change the gradient by up to a quarter, or by 0.04 × 10²¹ V/m² where it is small.", "The remaining notes are on the crystal's structure and ground state.", "The magnetic order is undecided, since the lowest states are too close to rank with confidence."]}, "run_times": {"this_property": ["r²SCAN single point with electric field gradients, 2 runs (20 atoms, spin-polarised): 20 s (250 k-points) and 97 s (648 k-points) on 16 vCPUs.", "r²SCAN single point (20 atoms, 250 k-points, spin-polarised): 54 s on 16 vCPUs (Intel Xeon).", "Together these used 46 vCPU-minutes."]}}